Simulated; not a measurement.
{"formula": "Y6MgIn3", "space_group": "P2_1/m", "property": "orbital make-up of the electronic states", "method": {"name": "r²SCAN, with Löwdin's projections of the states", "program": "our DFT code", "known_error": "In our tests on 61 crystals, our DFT code and VASP agreed within 0.05 eV on a centre and 1 point on a share nine times in ten, but another choice of orbitals often changes a share by 10 to 60% of itself, and typically moves a centre by 0.1 eV, or by 0.3 for an early metal's d and 0.7 for a metal's p."}, "notes": ["Our DFT code projects the states on free atoms' orbitals, made orthogonal by Löwdin's method, and our own script averages over energy, so counts and shares are approximate.", "A shell's centre is the mean energy of the middle 80% of its filled states, over all its element's atoms, and its marks are the means around their 10% and 90% points. Its count includes its share of the bonds, so a formally empty shell has one too.", "Energies are from the Fermi level, and states are counted down to −17 eV. A shell may have gaps between its marks, so its centre is a mean and needn't be a level. Weight in a distant band can pull a mark far out, and the centre too.", "Densities of states are of both spins, and are converged to about 5%, except beside narrow peaks and in dips. Those at the Fermi level are averaged over about 0.1 eV, so beside a steep edge they take in its tail.", "The rest of the states lies in shells that aren't named, such as most elements' outer s, or in no orbital, as between the atoms. Most metals' empty p shells aren't projected on, so their neighbours' counts and shares take in part of that weight.", "The d shell of Y is wide enough to take in part of the neighbours' states, so its weight in the filled states and at the Fermi level can be too high.", "These states are calculated without spin–orbit coupling, which would split In 5p."], "caution": "The crystal's structure or ground state is in some doubt; see the notes after the results.", "values": {"filled_shells": {"Y 4d": {"electrons_per_atom": 2.1, "centre_eV": -1.32, "lower_mark_eV": -4.1, "upper_mark_eV": -0.2}, "In 5s": {"electrons_per_atom": 1.2, "centre_eV": -5.69, "lower_mark_eV": -6.9, "upper_mark_eV": -3.4}, "In 5p": {"electrons_per_atom": 2.4, "centre_eV": -1.82, "lower_mark_eV": -4.1, "upper_mark_eV": -0.5}}, "states_at_the_fermi_level_per_eV_per_atom": 0.73, "mean_states_per_eV_per_atom_in_ranges_from_the_fermi_level": {"−1.5 to 0 eV": 0.82, "−0.3 to 0 eV": 0.88, "0 to 0.3 eV": 0.67, "0 to 1.5 eV": 0.88}, "shares_at_the_fermi_level_percent": {"Y 4d": 78, "In 5p": 14, "In 5s": 1, "the rest": 8}, "states_at_the_fermi_level_per_eV_per_atom_of_its_element": {"Y 4d": 0.94, "In 5s": 0.016, "In 5p": 0.33}}, "structure": {"cell": {"a": 9.342, "b": 5.383, "c": 11.733, "beta": 108.6}, "sites": [["Y", "2e", 0.0371, 0.25, 0.4118], ["Y", "2e", 0.2491, 0.25, 0.001], ["Y", "2e", 0.3639, 0.25, 0.33], ["Y", "2e", 0.4036, 0.25, 0.6201], ["Y", "2e", 0.6583, 0.25, 0.1994], ["Y", "2e", 0.844, 0.25, 0.8228], ["Mg", "2e", 0.5427, 0.25, 0.9048], ["In", "2e", 0.1321, 0.25, 0.7165], ["In", "2e", 0.7214, 0.25, 0.5291], ["In", "2e", 0.9647, 0.25, 0.1158]], "relaxed_in": "r²SCAN", "starting_structure": "a calculated one from the Alexandria database"}, "ground_state": {"method": "r²SCAN", "program": "our DFT code", "energy_above_hull_meV_per_atom": 71, "magnetic_order": "antiferromagnetic", "kind_of_order_is_decided_in_this_method": false}, "notes_on_the_results": {"notes": ["Within 1.5 eV of the Fermi level the density of states, per eV and atom and averaged over about 0.1 eV, is highest (1.05) at the upper end of that range. Within 1.5 eV of the Fermi level it is lowest (0.66) at +0.15 eV.", "The remaining notes are on the crystal's structure and ground state.", "The magnetic order is undecided, since the lowest states are too close to rank with confidence. DFT often gives a metal weak moments that the real one lacks, so this one's may not be real."]}, "run_times": {"this_property": ["Our DFT code, r²SCAN single point with density of states (40 atoms, 84 k-points, 252-point k-mesh for the density of states, spin-polarised): 23 min on 16 vCPUs (Intel Xeon)."]}}